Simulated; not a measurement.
{"formula": "Ca4Pd2Pt", "space_group": "R-3m", "property": "electric field gradients and quadrupole couplings", "method": {"name": "r²SCAN", "program": "dft", "known_error": "In our tests on 74 crystals, 83 quadrupole couplings of various elements lay typically 10% from the measured ones, and within 25% four times in five, though small ones can be far off."}, "notes": ["Spin–orbit coupling is left out, which can move the gradients at and beside Pt. In our tests it moved some heavy elements' by next to nothing, and Bi's in Bi₂Se₃ by over half."], "caution": "Some of these results are doubtful; see the notes after them.", "values": {"sites": null}, "structure": {"cell": {"a": 4.937, "c": 24.362}, "sites": [["Ca", "6c", 0, 0, 0.1233], ["Ca", "6c", 0, 0, 0.3734], ["Pd", "6c", 0, 0, 0.2511], ["Pt", "3a", 0, 0, 0]], "relaxed_in": "r²SCAN", "starting_structure": "a calculated one from the Alexandria database"}, "ground_state": {"method": "r²SCAN", "program": "dft", "energy_above_hull_meV_per_atom": 53, "magnetic_order": "none"}, "notes_on_the_results": {"notes": ["The gradients are for atoms at rest. Vzz is the tensor's principal value of largest size, in 10²¹ V/m², and η its asymmetry. A site's number counts its element's sites in the structure's order. None is given as a value, since a gradient at Pt didn't settle.", "The gradient at Pt didn't settle, since its Vzz of about +0.49 changes by 0.14 on a coarser mesh of k-points.", "Vzz at other sites: Ca1 −2.09, Ca2 +2.07, Pd −0.55.", "At another element's site that isn't called unsure, a coarser mesh of k-points may change the gradient by up to a quarter, or by 0.04 × 10²¹ V/m² where it is small."]}, "run_times": {"this_property": ["r²SCAN single point with electric field gradients (7 atoms, 2,704 k-points, 800 eV cutoff): 36 s on 16 vCPUs (AMD EPYC).", "r²SCAN single point with electric field gradients (7 atoms, 1,323 k-points, 800 eV cutoff): 52 s on 4 vCPUs (AMD EPYC).", "Together these used 13 vCPU-minutes."]}}